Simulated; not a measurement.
{"formula": "TiNbSn4", "space_group": "I4/mcm", "property": "orbital make-up of the electronic states", "method": {"name": "r²SCAN, with Löwdin's projections of the states", "program": "our DFT code", "known_error": "In our tests on 61 crystals, our DFT code and VASP agreed within 0.05 eV on a centre and 1 point on a share nine times in ten, but another choice of orbitals often changes a share by 10 to 60% of itself, and typically moves a centre by 0.1 eV, or by 0.3 for an early metal's d and 0.7 for a metal's p."}, "notes": ["Our DFT code projects the states on free atoms' orbitals, made orthogonal by Löwdin's method, and our own script averages over energy, so counts and shares are approximate.", "A shell's centre is the mean energy of the middle 80% of its filled states, over all its element's atoms, and its marks are the means around their 10% and 90% points. Its count includes its share of the bonds, so a formally empty shell has one too.", "Energies are from the Fermi level, and states are counted down to −17 eV. A shell may have gaps between its marks, so its centre is a mean and needn't be a level. Weight in a distant band can pull a mark far out, and the centre too.", "Densities of states are of both spins, and are converged to about 5%, except beside narrow peaks and in dips. Those at the Fermi level are averaged over about 0.1 eV, so beside a steep edge they take in its tail.", "The rest of the states lies in shells that aren't named, such as most elements' outer s, or in no orbital, as between the atoms. Most metals' empty p shells aren't projected on, so their neighbours' counts and shares take in part of that weight.", "These states are calculated without spin–orbit coupling, which would split Sn 5p.", "The remaining notes are on the crystal's structure and ground state.", "r²SCAN puts grey tin, the reference for Sn, about 0.1 eV per atom too far below white tin, the metal (against the real difference in Mehl et al., arXiv:2010.07168). So a metal's formation energy can be about 0.1 eV too high for each Sn atom, as our fit to measured intermetallics also finds, with a wide scatter. That changes its energy above the hull only where elemental Sn is a competing phase."], "structure": {"cell": {"a": 6.923, "c": 11.332}, "sites": [["Ti", "4c", 0, 0, 0], ["Nb", "4a", 0, 0, 0.25], ["Sn", "16l", 0.1579, 0.6579, 0.1321]], "relaxed_in": "r²SCAN", "starting_structure": "a calculated one from the Alexandria database"}, "values": {"filled_shells": {"Ti 3d": {"electrons_per_atom": 2.8, "centre_eV": -1.37, "lower_mark_eV": -4.2, "upper_mark_eV": -0.3}, "Nb 4d": {"electrons_per_atom": 4.5, "centre_eV": -1.75, "lower_mark_eV": -5.2, "upper_mark_eV": -0.4}, "Sn 5s": {"electrons_per_atom": 1.4, "centre_eV": -7.07, "lower_mark_eV": -9.7, "upper_mark_eV": -2.9}, "Sn 5p": {"electrons_per_atom": 2.6, "centre_eV": -2.73, "lower_mark_eV": -7.3, "upper_mark_eV": -0.6}}, "states_at_the_fermi_level_per_eV_per_atom": 0.65, "mean_states_per_eV_per_atom_in_ranges_from_the_fermi_level": {"−1.5 to 0 eV": 0.88, "−0.3 to 0 eV": 0.65, "0 to 0.3 eV": 0.43, "0 to 1.5 eV": 0.61}, "shares_at_the_fermi_level_percent": {"Sn 5p": 38, "Ti 3d": 28, "Nb 4d": 27, "Sn 5s": 4, "the rest": 4}, "states_at_the_fermi_level_per_eV_per_atom_of_its_element": {"Ti 3d": 1.07, "Nb 4d": 1.04, "Sn 5s": 0.039, "Sn 5p": 0.37}}, "ground_state": {"method": "r²SCAN", "program": "our DFT code", "energy_above_hull_meV_per_atom": 48, "magnetic_order": "none"}, "notes_on_the_results": {"notes": ["Within 1.5 eV of the Fermi level the density of states, per eV and atom and averaged over about 0.1 eV, is highest (1.10) at −1.35 eV. It stays above half of that from −1.78 to +0.08 eV, which reaches beyond those 1.5 eV. Within 1.5 eV of the Fermi level it is lowest (0.33) at +0.25 eV."]}, "run_times": {"this_property": ["Our DFT code, r²SCAN single point with density of states (12 atoms, 7×7×7 k-mesh, 12×12×12 k-mesh for the density of states): 30 s on 16 vCPUs (AMD EPYC)."]}}